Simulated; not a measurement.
{"formula": "Rb2NaAlCl6", "space_group": "Fm-3m", "property": "relaxed structure and formation energy", "method": {"name": "r²SCAN+rVV10", "program": "dft"}, "notes": ["A learned potential took the relaxation's first steps, and DFT finished it. No distortion of lower symmetry was looked for, except any that an order of spins or orbitals brings, so the crystal may be unstable against one.", "The hull is built from a list of measured and predicted phases of these elements, in the same method. Most of those were relaxed by a learned potential and then loosely by DFT, which in a few left the potential's cell as it was.", "The formation energy is relative to bcc Rb, bcc Na, fcc Al and Cl₂ molecules.", "Our list of phases has no other structure of this formula, so none was compared.", "The relaxed crystal is itself among the listed phases, one from the Materials Project.", "The gap of a halide in r²SCAN+rVV10 is typically 25 to 35% too narrow, by our tests."], "structure": {"cell": {"a": 10.018}, "sites": [["Rb", "8c", 0.25, 0.25, 0.25], ["Na", "4a", 0, 0, 0], ["Al", "4b", 0.5, 0.5, 0.5], ["Cl", "24e", 0.2679, 0, 0]], "relaxed_in": "r²SCAN+rVV10", "before_relaxation": {"source": "a calculated one from the Materials Project", "space_group": "Fm-3m", "cell": {"a": 10.276}, "sites": [["Rb", "8c", 0.25, 0.25, 0.25], ["Na", "4a", 0, 0, 0], ["Al", "4b", 0.5, 0.5, 0.5], ["Cl", "24e", 0.2712, 0, 0]]}}, "values": {"formation_energy_eV_per_atom": -2.154, "energy_above_hull_meV_per_atom": 0, "cohesive_energy_eV_per_atom": 3.59, "band_gap_eV": 5.02, "gap_is_direct": true, "least_direct_gap_eV": 5.02, "density_g_per_cm3": 2.86, "volume_Å3_per_atom": 25.13, "magnetic_order": "none", "dimensions_of_bonding": 3, "is_polar": false, "nearest_neighbours_Å": {"Al–Cl": 2.33, "Na–Cl": 2.68, "Rb–Cl": 3.55}, "neighbours": {"Rb": "12 Cl at 3.55 Å [RbCl₁₂ cuboctahedron]", "Na": "6 Cl at 2.68 Å [NaCl₆ octahedron]", "Al": "6 Cl at 2.33 Å [AlCl₆ octahedron]", "Cl": "1 Al at 2.33 Å, 1 Na at 2.68 Å and 4 Rb at 3.55 Å"}, "lowest_mixture_of_other_formulas": [{"formula": "RbAlCl4", "space_group": "Pnma", "share_of_atoms": 0.6, "formation_energy_eV_per_atom": -2.105, "structure_is_from": "the Materials Project"}, {"formula": "NaCl", "space_group": "Fm-3m", "share_of_atoms": 0.2, "formation_energy_eV_per_atom": -2.147, "structure_is_from": "the Materials Project"}, {"formula": "RbCl", "space_group": "Pm-3m", "share_of_atoms": 0.2, "formation_energy_eV_per_atom": -2.282, "structure_is_from": "the Materials Project"}], "energy_above_that_mixture_meV_per_atom": -5}, "notes_on_the_results": {"notes": ["Through its 6 Cl, Na shares corners with 6 Al. Through its 6 Cl, Al shares corners with 6 Na. That count leaves out Rb.", "The RbCl in the mixture lies 5 meV per atom below its usual form, which is in space group Fm-3m (COD 9009736).", "No moments survive from a start with parallel spins.", "The band gap is direct, at Γ."], "on_the_method": {"known_error": "On compounds with a large volume per atom in our tests, it missed measured formation enthalpies by 0.06 eV per atom and volumes by 1.7% on average. Its competing phases and elements may have used any of our builds. Put on one zero, their energies agreed within 0.13 meV per atom in nine of ten, but about one magnetic run in fifty ended in another state."}}, "run_times": {"relaxation_and_ground_state": ["The learned potential PET-MAD, first guess at the structure, which DFT may not use (10 atoms): 12 s on 4 vCPUs (AMD EPYC).", "r²SCAN+rVV10 single point, 2 runs (10 atoms): 6 s (6×6×6 k-mesh) and 17 s (4×4×4 k-mesh, spin-polarised) on 4 vCPUs.", "r²SCAN+rVV10 relaxation (10 atoms, 4×4×4 k-mesh, 5 steps): 11 s on 4 vCPUs (AMD EPYC).", "r²SCAN+rVV10 single point with band energies, 2 runs (10 atoms, 4×4×4 k-mesh): 7 s (bands at 2 k-points) and 9 s (bands at 20 k-points) on 4 vCPUs (AMD EPYC).", "Together these used 4.1 vCPU-minutes."]}}